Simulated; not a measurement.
{"formula": "FrMnAlF6", "space_group": "Imma", "property": "band gap", "method": {"name": "HSE06, without phonons or spin–orbit coupling, but for the values that name the coupling", "program": "dft"}, "notes": ["Excitations within a partly filled d shell can absorb light far below this gap.", "That is with the moments along c, and is only an estimate, since a magnet's band edges may be other states in the two methods.", "Coordinates of k are in the reciprocal axes of the conventional cell.", "The remaining notes are on the crystal's structure and ground state.", "Nearly all the compounds of Fr from which the hull is built are copies of like elements' compounds, so a missing competing phase is likelier than usual.", "r²SCAN+U can choose the wrong magnetic order, or give one to a crystal that really has none."], "values": {"band_gap_eV": 5.33, "gap_type": "indirect", "valence_top_at": "zone-boundary point k = (0, 0.5, 0.5)", "conduction_bottom_at": "Γ", "least_direct_gap_eV": 5.39, "least_direct_gap_at": "Γ", "band_gap_with_spin_orbit_eV": 5.34, "sizes_of_the_largest_moments_within_atomic_spheres_μB": {"Mn": 4.24}}, "structure": {"cell": {"a": 7.165, "b": 7.511, "c": 10.328}, "sites": [["Fr", "4e", 0, 0.25, 0.6152], ["Mn", "4a", 0, 0, 0], ["Al", "4c", 0.25, 0.25, 0.25], ["F", "4e", 0, 0.25, 0.2865], ["F", "4e", 0, 0.25, 0.9139], ["F", "16j", 0.2175, 0.0806, 0.1293]], "relaxed_in": "r²SCAN+U (U = 1.7 eV on Mn)", "starting_structure": "a guess, made by putting other elements into another crystal's structure, with its cell estimated from like compounds, by learned potentials and a fit to DFT's volumes"}, "ground_state": {"method": "r²SCAN+U", "program": "dft", "energy_above_hull_meV_per_atom": 0, "band_gap_eV": 4.32, "band_gap_with_spin_orbit_eV": 4.33, "magnetic_order": "antiferromagnetic"}, "notes_on_the_results": {"notes": ["The gap with spin–orbit coupling is HSE06's, plus the 0.01 eV that the coupling adds to the gap in r²SCAN+U on this structure."], "on_the_method": {"known_error": "We have no test on such salts of divalent manganese, and in our tests on ten ionic halides without moments, to which it gave 4 to 6 eV, HSE06 was 1.1 to 2.6 eV narrower than the measured band gap."}}, "run_times": {"this_property": ["HSE06 single point with band energies (18 atoms, 3×3×3 k-mesh, bands at 5 k-points, spin-polarised): 38 s on 32 vCPUs (Intel Xeon)."]}}